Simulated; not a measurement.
{"formula": "Sr", "space_group": "Fm-3m", "property": "relaxed structure and ground state", "method": {"name": "r²SCAN", "program": "dft", "in_general": "The crystal is relaxed with density functional theory in a plane-wave PAW code, using r²SCAN, a meta-GGA functional, with spin. DFT starts from a learned potential's guess (PET-MAD or PET-OMat) where that lies near the starting structure, and from the starting structure too where the guess goes far. A few collinear magnetic orders are tried wherever a moment survives, and the relaxation keeps the starting symmetry unless such an order lowers it. All this is at 0 K, for perfectly ordered crystals, without zero-point energy, spin–orbit coupling, a Hubbard U or long-range dispersion forces."}, "caution": "Some of these results are doubtful; see the notes after them.", "structure": {"cell": {"a": 6.116}, "sites": [["Sr", "4a", 0, 0, 0]], "relaxed_in": "r²SCAN", "starting_structure": "a measured one from the Crystallography Open Database", "before_relaxation": {"space_group": "Fm-3m", "cell": {"a": 6.085}, "sites": [["Sr", "4a", 0, 0, 0]]}}, "values": {"volume_Å3_per_atom": 57.19, "density_g_per_cm3": 2.54, "formation_energy_eV_per_atom": 0.0, "cohesive_energy_eV_per_atom": 1.8, "band_gap_eV": 0.0, "magnetic_order": "ferromagnetic", "net_spin_moment_μB_per_formula_unit": 0.2, "largest_atomic_spin_moment_μB": 0.06}, "measured": ["Measured at an unlisted temperature: a = 6.085 Å (Wyckoff, Crystal Structures, volume 1, 1963; COD 9008484). The relaxed volume is 1.5% larger."], "notes_on_the_results": {"notes": ["Relaxed Sr: space group Fm-3m, 1 atom in the primitive cell, 57.19 Å³ per atom, 2.54 g/cm³", "Neighbours: Sr has 12 Sr at 4.32 Å [cuboctahedron].", "Formation energy: 0.000 eV per atom, from fcc Sr (space group Fm-3m, ferromagnetic in r²SCAN, unlike the real metal; the moments lower it by about 8 meV per atom).", "Magnetism: ferromagnetic, with a net moment of 0.20 μB per formula unit (μ₀M = 0.040 T). The moments within atomic spheres, whose radii are about 0.4 of each atom's shortest bond and so grow with it, are Sr 0.06 μB. DFT often gives a metal weak moments that the real one lacks, so these may not be real.", "This is the lowest state found from two collinear starts. On the structure relaxed from parallel spins, rougher runs with fewer k-points give the states these energies in meV per Sr: parallel, 0; no moments, +13.8. With each relaxed and with the full k-points, the best other state lies 8.7 meV per Sr higher.", "Band gap (r²SCAN): none, so it is a metal. The density of states at the Fermi level, averaged over about 0.1 eV, is 0.69 per eV per atom. Its spin polarisation is 3%, in favour of the minority spin."]}, "run_times": {"this_calculation": ["r²SCAN single point, 3 runs (1 atom): from 1 s (1,024 k-points, light settings) to 6 s (1,024 k-points, spin-polarised, light settings) on 4 vCPUs (AMD EPYC), summing to 9 s.", "r²SCAN relaxation, 4 runs (1 atom): from 6 s (15×15×15 k-mesh, 4 steps) to 32 s (15×15×15 k-mesh, spin-polarised, 2 steps) on 4 vCPUs, summing to 66 s.", "r²SCAN single point with band energies (1 atom, 15×15×15 k-mesh, bands at 132 k-points, spin-polarised): 10 s on 4 vCPUs (AMD EPYC).", "Together these used 5.7 vCPU-minutes."]}}